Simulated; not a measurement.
{"reaction": "[Pt(OH)₄(H₂O)₂] + HSO₄⁻ + H⁺ ⇌ [Pt(SO₄)(OH)₂(H₂O)₃] + H₂O", "what": "Exchange of hydroxide, oxide or water for HSO₄⁻, and a proton, to give Pt(IV) with 1 × sulfate, at a net charge of 0", "ligand": {"name": "sulfate", "as_a_neutral_molecule": "H₂SO₄", "SMILES_without_its_movable_protons,_and_with_its_donors_numbered": "[O-:1]S([O-:2])(=[O:3])=[O:4]"}, "about": "An equilibrium in water at 25 °C and infinite dilution, of the sort that decides what wet etches, cleans and polishes dissolve and keep in solution. A complex here has one central atom, and is given in its lowest form found, with whatever number of bound waters that has. Ions and ligands are crossed to fill series, so many of these species would really precipitate, polymerise or react further, or form too slowly to be seen, and none of that is considered.", "series": ["Exchange of hydroxide, oxide or water for HSO₄⁻, and a proton, to give M(IV) with 1 × sulfate, at a net charge of 0", "Exchange of hydroxide, oxide or water for L, with a charge of −1, and a proton, to give Pt(IV) with 1 × L, at a net charge of 0", "Exchange of hydroxide, oxide or water for HSO₄⁻, and a proton, to give Pt(IV) with n × sulfate, at a net charge of 0", "Exchange of hydroxide, oxide or water for HSO₄⁻, and a proton, to give Pt(IV) with 1 × sulfate, at a net charge of q"], "method": {"solvent": "There are two models of the water, both inside a continuum. The fuller one gives each solute 12 explicit outer waters, beyond any that are bound to its centre. The other has no outer waters. The continuum has no hydrogen bonds, and hydrates small or highly charged ions too weakly, so without outer waters a reaction that neutralises charge is often too favourable by many powers of ten.", "structures": "The learned potential OrbMol-v2, with a cheap continuum and corrections from DFT, searched the number of bound waters, the donors, the protons' places, the shape and the conformation. The lowest forms were then relaxed in B3LYP-D4 by PySCF, in C-PCM water with SMD's radii, with def2-SVP on H to F, def2-TZVP on heavier atoms (less the main groups' f functions), and diffuse functions on N, chalcogens and halogens. They were ranked by their free energy in ωB97M-V, the main method, less 8 kJ/mol for each bound water, which is our estimate of its gain from outer waters. The lowest was given outer waters, as were any close second and any likely form with one or two more bound waters, which may last only among outer ones. The lowest of those was then taken, by that method and the potential's vibrations, or by DFT's own where those were in doubt. It's used in every method. The model with no outer waters uses the form from which that cluster was begun, which needn't be its own lowest. Except under its clusters, a species is described below as it is with no outer waters.", "outer_waters": "The learned potential searched about 250 arrangements of the outer waters on that form, and B3LYP-D4 relaxed the whole of the likeliest cluster in which the solute keeps its protons and ligands. Its vibrations are from one-sided differences of DFT's forces, less the potential's estimate of their anharmonic error. A solute X has the chemical potential of X(H₂O)₁₂, less that of (H₂O)₁₂ at a twelfth of the liquid's concentration. One minimum so stands for the liquid's many arrangements. Bound waters may come off as it relaxes, which leaves more than 12 outer ones, and those further ones are subtracted at water's own chemical potential. The solute's conformation isn't searched again among the waters, so it may keep an inner hydrogen bond that they would really open. A free ligand, or an ion with only water's ligands, usually has the mean of two or three independent searches. Any CCSD(T) value with outer waters is ωB97M-V's, plus what CCSD(T) changes in the reaction without them, in which each proton is for this counted as H₃O⁺ less H₂O. There is none if a species has another form among the waters.", "free_energies": "All methods share the terms for nuclear motion: a rigid rotor with B3LYP-D4's unscaled harmonic vibrations, from differences of its forces, with Grimme's free-rotor entropy for modes under about 100 cm⁻¹. Small imaginary wavenumbers, which waters' nearly free turns often give, count as real. The terms include the spin's multiplicity and the symmetry number, which for a complex and its clusters is that of its donors on the nearest ideal polyhedron, halved if it's chiral and its ligand isn't. A linear complex has the whole molecule's, if that is larger. Other forms, conformers and orbital degeneracy aren't counted. Solutes are at 1 mol/L, and water is the pure liquid.", "energies": "Final energies are single points by PySCF, in the def2-TZVPD basis with density fitting, in SMD's continuum of water at 25 °C, with SMD18's radii for Br and I and at least 2 Å for each metal. Elements past Kr have def2's scalar-relativistic core potentials, and there is no other relativity, no spin–orbit coupling and no counterpoise correction. The second continuum is C-PCM, with 1.2 times the van der Waals radii (1.32 Å for H, and at least 2.4 Å for metals) and no surface tensions. The values in a vacuum are on the same structures. There most ions with two or more negative charges don't bind their last electrons, which only the basis holds in. CCSD(T) is a composite estimate of its basis limit in a vacuum, with ωB97M-V's solvation energy added: Hartree–Fock in quadruple zeta, MP2's correlation extrapolated from triple and quadruple zeta (both by PySCF), and Psi4's DLPNO-CCSD(T) less its local MP2 in triple zeta, with its normal cut-offs, but for a tight one on pairs and looser ones on triples. The bases are jun-cc-pV(n+d)Z for H, B to F and Al to Cl, cc-pwCVnZ for the d block, and aug-cc-pwCVnZ less its highest diffuse shell for the heavier p block, with core potentials from Cu on. The d block's outer cores and the heavier p block's d shells are correlated, and other cores are frozen. On 14 small reactions of ours, the local approximation was 0.014 eV (0.6% of their mean size) from canonical CCSD(T) on average, and at most 0.04 eV (3%), and bound every complex a little too weakly.", "water": "With outer waters, a water molecule's chemical potential is the step from (H₂O)₁₂ to (H₂O)₁₃, by the means of about 16 searches of each. Without them, it's that of one molecule in the continuum, at 55.34 mol/L.", "protons": "With outer waters, the proton's chemical potential is calculated, as the step from (H₂O)₁₂ to H⁺(H₂O)₁₂. Without them it isn't calculated: its hydration free energy is −1112.5 kJ/mol, which Tissandier and colleagues derived from measurements (as given by Kelly, Cramer and Truhlar, J. Phys. Chem. B 111, 408).", "properties": "Charges, spins and Wiberg's bond orders are of ωB97M-V's orbitals in SMD, in intrinsic atomic orbitals that are built on the free atoms' Hartree–Fock orbitals. The frontier levels are that calculation's too, where the lowest empty one is often a diffuse state, and the dipole is about the centre of mass.", "tests": "Of 464 species that were searched again with twice the starts, 13 came out over 14 kJ/mol lower with outer waters, which is 2.5 powers of ten in a constant, and 13 as much higher. The largest fall was 25 kJ/mol. Of 925 searches of outer waters on ions that had several, 1 ended over 25 kJ/mol above their middle one, or the lower of two. Such a stray is left out, but wouldn't be noticed in a complex with a ligand, which nearly always has only one. In 189 reactions with no outer waters, ωB97M-V/def2-QZVPPD was 2.9 kJ/mol from the main method on average (4.2% of their free energies' mean size). In 189 reactions with no outer waters, ωB97M-V by Psi4 was 0.9 kJ/mol from the main method on average (1.3% of their free energies' mean size).", "runs": "The runs below include those on rival forms, whose warnings needn't apply to the forms that are used."}, "results": [{"model": "with 12 outer waters", "equation": "[Pt(OH)₄(H₂O)₂] + HSO₄⁻ + H⁺ ⇌ [Pt(SO₄)(OH)₂(H₂O)₃] + H₂O", "known_error": "We found too few measured constants of this sort to check it. As a rough guide, this is the check of our binding constants. Against 553 binding constants that were measured, or follow from measured constants, ωB97M-V's values with 12 outer waters were 2.5 powers of ten off on average (50% of their mean size), with a mean error of +1.8.", "scatter": "Independent searches of one solute's outer waters scatter by about 6 kJ/mol, which here is a standard deviation of about 1.3 in the value.", "log₁₀ K of exchange": {"ωB97M-V": 4.3, "PBE0-D3(BJ)": 4.4, "r²SCAN-D4": 2.7, "CCSD(T)": 5.0}, "agreement": "The 4 methods agree in sign, and span 2.3, or 53% of ωB97M-V's value. They share the structures and the model of the water, whose errors aren't in that spread."}, {"model": "with no outer waters", "equation": "[Pt(OH)₄(H₂O)₂] + HSO₄⁻ + H⁺ ⇌ [Pt(SO₄)(OH)₂(H₂O)₃] + H₂O", "known_error": "We found too few measured constants of this sort to check it. As a rough guide, this is the check of our binding constants. Against 553 binding constants that were measured, or follow from measured constants, ωB97M-V's values with no outer waters were 9.3 powers of ten off on average (185% of their mean size), with a mean error of +9.3.", "log₁₀ K of exchange": {"ωB97M-V": 4.2, "PBE0-D3(BJ)": 7.8, "r²SCAN-D4": 6.8, "LC-ωPBE-D3(BJ)": 7.3, "CCSD(T)": 6.6}, "agreement": "The 5 methods agree in sign, and span 3.6, or 86% of ωB97M-V's value. They share the structures and the model of the water, whose errors aren't in that spread.", "in_another_continuum": {"ωB97M-V in C-PCM": 4.3}}], "free_energy's_parts_kJ_per_mol": {"ωB97M-V energy in a vacuum": -1365.8, "ωB97M-V SMD solvation": 151.1, "the protons' cited hydration": 1112.5, "B3LYP-D4 nuclear motion, with spin and symmetry": 78.1, "total with no outer waters": -24.2, "ωB97M-V change to the model with outer waters": -0.7, "total with 12 outer waters": -24.8}, "species": [{"species": "[Pt(OH)₄(H₂O)₂]", "spin": "singlet", "spins_tried": ["singlet"], "coordination_number": 6, "shape": "octahedral", "opposite_each_other": ["H₂O and OH", "H₂O and OH", "OH and OH"], "bonds_to_the_centre": [{"donor": "OH", "B3LYP-D4_lengths_Å": [1.96, 1.961, 2.013, 2.013], "ωB97M-V_bond_orders": [0.61, 0.61, 0.46, 0.46]}, {"donor": "H₂O", "B3LYP-D4_lengths_Å": [2.11, 2.11], "ωB97M-V_bond_orders": [0.27, 0.27]}], "ωB97M-V_charges_e": {"Pt": 1.73, "H₂O, on average": 0.2, "OH, on average": -0.53}, "most_positive_proton": {"on": "O", "ωB97M-V_charge_e": 0.446, "B3LYP-D4_bond_length_Å": 0.976}, "ωB97M-V_levels_eV": {"highest filled": -9.927, "lowest empty": 0.267}, "ωB97M-V_dipole_D": 5.08, "ωB97M-V_SMD_solvation_energy_kJ_per_mol": -150.3, "CCSD_T1_diagnostic": 0.0178, "B3LYP-D4_zero_point_energy_kJ_per_mol": 275.7, "symmetry_number": 2, "searched": {"relaxations by the learned potential": 264, "constitutions ranked by DFT": 6, "forms that DFT began to relax": 5}, "its_clusters_with_outer_waters": [{"hydrogen_bonds_given_to_the_outer_waters": 7, "hydrogen_bonds_taken_from_them": 9, "ωB97M-V_charge_on_them_e": -0.14, "B3LYP-D4_bonds_to_the_centre_Å": {"OH": [1.979, 1.993, 2.022, 2.022], "H₂O": [2.074, 2.089]}, "ωB97M-V_chemical_potential_less_that_with_no_outer_waters_kJ_per_mol": -37.2}, {"hydrogen_bonds_given_to_the_outer_waters": 7, "hydrogen_bonds_taken_from_them": 8, "ωB97M-V_charge_on_them_e": -0.11, "B3LYP-D4_bonds_to_the_centre_Å": {"OH": [1.987, 1.99, 2.021, 2.023], "H₂O": [2.07, 2.08]}, "ωB97M-V_chemical_potential_less_that_with_no_outer_waters_kJ_per_mol": -41.6}, {"hydrogen_bonds_given_to_the_outer_waters": 5, "hydrogen_bonds_taken_from_them": 8, "ωB97M-V_charge_on_them_e": -0.11, "B3LYP-D4_bonds_to_the_centre_Å": {"OH": [1.981, 1.986, 2.012, 2.028], "H₂O": [2.068, 2.076]}, "ωB97M-V_chemical_potential_less_that_with_no_outer_waters_kJ_per_mol": -37.9}]}, {"species": "HSO₄⁻", "spin": "singlet", "the_ligands'_movable_protons_are_on": {"sulfuryl O": 1}, "most_positive_proton": {"on": "O", "ωB97M-V_charge_e": 0.426, "B3LYP-D4_bond_length_Å": 0.975}, "ωB97M-V_most_negative_donor's_charge_e": -1.05, "ωB97M-V_levels_eV": {"highest filled": -10.128, "lowest empty": 0.955}, "ωB97M-V_dipole_D": 4.09, "ωB97M-V_SMD_solvation_energy_kJ_per_mol": -285.1, "CCSD_T1_diagnostic": 0.0152, "B3LYP-D4_zero_point_energy_kJ_per_mol": 70.0, "symmetry_number": 1, "searched": {"relaxations by the learned potential": 176, "constitutions ranked by DFT": 1, "forms that DFT began to relax": 2}, "its_clusters_with_outer_waters": [{"hydrogen_bonds_given_to_the_outer_waters": 1, "hydrogen_bonds_taken_from_them": 7, "ωB97M-V_charge_on_them_e": -0.15, "ωB97M-V_chemical_potential_less_that_with_no_outer_waters_kJ_per_mol": 0.4}, {"hydrogen_bonds_given_to_the_outer_waters": 1, "hydrogen_bonds_taken_from_them": 5, "ωB97M-V_charge_on_them_e": -0.09, "ωB97M-V_chemical_potential_less_that_with_no_outer_waters_kJ_per_mol": -2.5}, {"hydrogen_bonds_given_to_the_outer_waters": 1, "hydrogen_bonds_taken_from_them": 6, "ωB97M-V_charge_on_them_e": -0.1, "ωB97M-V_chemical_potential_less_that_with_no_outer_waters_kJ_per_mol": -0.9}]}, {"species": "[Pt(SO₄)(OH)₂(H₂O)₃]", "spin": "singlet", "spins_tried": ["singlet"], "coordination_number": 6, "shape": "octahedral", "opposite_each_other": ["H₂O and OH", "H₂O and OH", "H₂O and sulfuryl O of SO₄"], "bonds_to_the_centre": [{"donor": "sulfuryl O of SO₄", "B3LYP-D4_lengths_Å": [2.004], "ωB97M-V_bond_orders": [0.49]}, {"donor": "OH", "B3LYP-D4_lengths_Å": [1.957, 1.962], "ωB97M-V_bond_orders": [0.62, 0.61]}, {"donor": "H₂O", "B3LYP-D4_lengths_Å": [2.056, 2.098, 2.099], "ωB97M-V_bond_orders": [0.34, 0.3, 0.29]}], "ωB97M-V_charges_e": {"Pt": 1.73, "SO₄": -1.38, "OH, on average": -0.45, "H₂O, on average": 0.18}, "most_positive_proton": {"on": "O", "ωB97M-V_charge_e": 0.463, "B3LYP-D4_bond_length_Å": 0.978}, "ωB97M-V_levels_eV": {"highest filled": -10.533, "lowest empty": -0.625}, "ωB97M-V_dipole_D": 21.93, "ωB97M-V_SMD_solvation_energy_kJ_per_mol": -253.5, "CCSD_T1_diagnostic": 0.0183, "B3LYP-D4_zero_point_energy_kJ_per_mol": 323.1, "symmetry_number": 1, "searched": {"relaxations by the learned potential": 220, "constitutions ranked by DFT": 13, "forms that DFT began to relax": 9}, "other_forms": [{"form": "[Pt(HSO₄)(OH)₃(H₂O)₂]", "spin": "singlet", "shape": "octahedral", "donors": {"sulfuryl O of HSO₄": 1, "OH": 3, "H₂O": 2}, "the_ligands'_movable_protons_are_on": {"sulfuryl O": 1}, "free_energy_above_it_with_no_outer_waters_kJ_per_mol": {"ωB97M-V": 3.4, "PBE0-D3(BJ)": 4.1, "r²SCAN-D4": 4.4, "LC-ωPBE-D3(BJ)": 3.3}}], "B3LYP-D4_harmonic_wavenumbers_cm⁻¹": "38 128 141 141 156 174 179 191 194 206 221 228 241 266 288 292 399 409 429 446 462 464 498 562 604 613 618 657 704 796 825 829 863 998 999 1030 1050 1066 1120 1218 1581 1596 1604 3082 3105 3653 3719 3723 3726 3737 3749", "B3LYP-D4_atoms_Å": "Pt 0.000 0.000 0.000; O -0.641 1.750 -3.886; S -1.099 0.957 -2.765; O 0.113 0.961 -1.755; O -2.247 1.550 -2.053; O -1.363 -0.453 -3.106; O 1.799 -0.664 -0.414; O -0.843 -1.710 -0.878; O -1.934 0.710 0.393; O 0.725 1.583 0.894; O 0.037 -0.958 1.818; H 2.089 -1.184 0.355; H -0.163 -2.403 -0.968; H -1.109 -1.448 -1.811; H -1.912 1.424 1.057; H -2.263 1.123 -0.463; H 1.670 1.605 0.660; H 0.291 -0.322 2.517; H -0.841 -1.306 2.068", "its_clusters_with_outer_waters": [{"hydrogen_bonds_given_to_the_outer_waters": 5, "hydrogen_bonds_taken_from_them": 5, "ωB97M-V_charge_on_them_e": 0.25, "B3LYP-D4_bonds_to_the_centre_Å": {"sulfuryl O of SO₄": [2.02], "OH": [1.972, 1.988], "H₂O": [2.027, 2.061, 2.089]}, "ωB97M-V_chemical_potential_less_that_with_no_outer_waters_kJ_per_mol": -42.5}], "the_first_cluster's_B3LYP-D4_atoms_Å": "Pt 0.000 0.000 0.000; O -0.064 1.394 -4.098; S -0.732 0.853 -2.932; O 0.374 0.773 -1.829; O -1.782 1.756 -2.399; O -1.266 -0.505 -3.122; O 1.878 -0.649 -0.064; O -0.713 -1.774 -0.841; O -1.948 0.672 0.016; O 0.574 1.677 0.863; O -0.201 -0.869 1.820; H 2.236 -0.563 0.836; H 0.046 -2.437 -0.931; H -1.003 -1.534 -1.761; H -2.162 1.306 0.813; H -2.089 1.200 -0.817; H 1.129 2.194 0.235; H 0.163 -0.278 2.541; H -1.170 -1.165 2.079; O -2.472 -1.715 2.511; H -3.176 -1.465 1.858; H -2.740 -1.313 3.369; O -1.756 4.648 0.986; H -1.086 5.028 1.574; H -1.279 4.469 0.132; O -4.231 -0.930 0.582; H -3.479 -0.499 0.132; H -4.705 -0.169 0.995; O 2.091 3.249 -0.886; H 2.695 3.863 -0.443; H 2.654 2.500 -1.212; O -3.106 -0.546 4.951; H -4.046 -0.352 5.092; H -2.842 -1.079 5.718; O -1.633 1.754 4.316; H -0.712 1.475 4.119; H -2.100 0.940 4.604; O 1.492 -3.158 -0.960; H 1.871 -2.330 -0.568; H 1.586 -3.840 -0.276; O 0.855 0.994 3.374; H 1.745 0.880 3.740; H 0.954 1.430 2.482; O 3.431 0.996 -1.618; H 2.895 0.373 -1.064; H 4.331 0.942 -1.262; O -2.632 2.249 1.870; H -2.319 3.152 1.596; H -2.246 2.074 2.774; O -0.546 4.123 -1.399; H 0.377 3.819 -1.263; H -1.015 3.343 -1.762; O -5.247 1.402 1.709; H -4.350 1.796 1.832; H -5.624 1.345 2.600"}], "run_times": ["a search by a learned potential (OrbMol-v2, with a cheap continuum), with single points by B3LYP-D4 in C-PCM water in PySCF, 3 runs (3 to 15 atoms): 18 to 106 s each on 8 vCPUs (AMD EPYC).", "relaxation of the likeliest forms by B3LYP-D4 in C-PCM water, in PySCF, 2 runs (15 to 19 atoms): 292 to 704 s each on 8 vCPUs (AMD EPYC, Intel Xeon).", "a search by a learned potential (OrbMol-v2, with a cheap continuum), with single points and forces by B3LYP-D4 in C-PCM water in PySCF (15 atoms): 138 s on 8 vCPUs (AMD EPYC).", "relaxation of the likeliest forms by B3LYP-D4 in C-PCM water, in PySCF, 2 runs (3 to 6 atoms): 17 to 54 s each on 4 vCPUs (AMD EPYC).", "vibrations by B3LYP-D4 in C-PCM water, in PySCF, 2 runs (3 to 6 atoms): 5 to 44 s each on 4 vCPUs (AMD EPYC).", "def2-TZVPD single points in PySCF, in four functionals in SMD water, and in ωB97M-V also in C-PCM and a vacuum, 10 runs (3 to 19 atoms): 11 to 909 s each on 4 vCPUs (AMD EPYC).", "vibrations by B3LYP-D4 in C-PCM water, in PySCF, 3 runs (15 to 19 atoms): 176 to 500 s each on 16 vCPUs (AMD EPYC).", "a search of outer waters by a learned potential (OrbMol-v2, with a cheap continuum), 8 runs (42 to 55 atoms): 442 to 1,318 s each on 32 vCPUs (AMD EPYC, Intel Xeon).", "relaxation with outer waters by B3LYP-D4 in C-PCM water, in PySCF, 8 runs (42 to 55 atoms): 547 to 1,201 s each on 16 vCPUs (AMD EPYC, Intel Xeon).", "vibrations with outer waters by B3LYP-D4 in C-PCM water, in PySCF, 12 runs (42 to 55 atoms): 1,261 to 3,215 s each on 32 vCPUs (AMD EPYC, Intel Xeon).", "def2-TZVPD single points in PySCF, in three functionals in SMD water, 6 runs (42 to 51 atoms): 428 to 1,348 s each on 16 vCPUs (AMD EPYC).", "a search by a learned potential (OrbMol-v2, with a cheap continuum), with single points and forces by B3LYP-D4 in C-PCM water in PySCF (19 atoms): 256 s on 16 vCPUs (AMD EPYC).", "def2-TZVPD single points in PySCF, in three functionals in SMD water, 2 runs (55 atoms): 1,182 to 1,366 s each on 32 vCPUs (AMD EPYC)."]}